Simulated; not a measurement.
{"formula": "YScP", "space_group": "I4/mmm", "property": "plasma frequency and Fermi velocity", "method": {"name": "r²SCAN", "program": "The DFT code and BoltzTraP2 26.3.1", "known_error": "In our tests on 28 metals, its plasma frequencies missed the measured ones by 13% in the median and were mostly too high, most of all in the magnets Fe and FeSn, at 1.7 and 2.6 times the measured."}, "notes": ["BoltzTraP2 interpolated the bands from 387 irreducible k-points. The sums over the Fermi surface are at 300 K, without spin–orbit coupling. The plasma frequency is Drude's, unscreened. All electrons are taken to have one mean free path λ, which isn't calculated. Correlations that make electrons heavier are left out.", "These are the figures of the magnetic order that is given, and can change much with that order.", "The remaining notes are on the crystal's structure and ground state.", "r²SCAN can give a metal moments that are too large, or that the real one lacks, and can choose the wrong order."], "structure": {"cell": {"a": 4.052, "c": 15.362}, "sites": [["Y", "4e", 0, 0, 0.1789], ["Sc", "4c", 0, 0.5, 0], ["P", "4e", 0, 0, 0.3725]], "relaxed_in": "r²SCAN", "starting_structure": "a calculated one from the Alexandria database"}, "values": {"plasma_frequency_eV": 2.98, "rms_fermi_velocity_1e5_m_per_s": 2.63, "resistivity_times_mean_free_path_1e-16_ohm_m2": 16.6, "lowest_plasma_frequency_eV": 2.4, "highest_plasma_frequency_eV": 3.24, "resistivity_times_mean_free_path_along_best_axis_1e-16_ohm_m2": 14.7, "resistivity_times_mean_free_path_along_worst_axis_1e-16_ohm_m2": 22.5, "spin_polarisation_of_current_percent": 31}, "ground_state": {"method": "r²SCAN", "program": "dft", "energy_above_hull_meV_per_atom": 59, "magnetic_order": "ferromagnetic"}, "notes_on_the_results": {"notes": ["The plasma frequency is 3.24 eV in the ab plane and 2.40 along c, with a root mean square of 2.98.", "The resistivity times λ is 14.7 × 10⁻¹⁶ Ω m² in the ab plane and 22.5 along c, with a harmonic mean of 16.6.", "The mean plasma frequency is 2.42 eV for the majority spin and 1.75 eV for the minority spin, which add in squares. In these sums the two spins have 0.40 and 0.64 states per eV and atom, with root-mean-square velocities of 3.44 and 1.96 × 10⁵ m/s. With one relaxation time, the current's spin polarisation is 31%, in favour of the majority spin."]}, "run_times": {"this_property": ["r²SCAN single point with band energies, 5 runs (6 atoms, 784 k-points, spin-polarised): from 12 s (bands at 65 k-points) to 19 s (bands at 320 k-points) on 16 vCPUs (AMD EPYC), summing to 78 s.", "BoltzTraP2, band interpolation and Boltzmann transport, 3 runs (6 atoms): from 4 s (9 bands, 65 irreducible k-points) to 5 s (10 bands, 387 irreducible k-points) on 4 vCPUs (AMD EPYC), summing to 14 s.", "Together these used 22 vCPU-minutes."]}}